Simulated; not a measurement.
{"formula": "Be2GeSiAs4", "space_group": "I-4", "property": "point defect", "of": {"defect": "P on Si's site"}, "method": {"name": "HSE06 supercell at one k-point, with the atoms held where r²SCAN left them after a search in PBEsol, and corrected for its size", "program": "VASP 6.6.1, with our DFT code for the band gap and the permittivities, and pydefect 0.10.1 for the correction", "known_error": "Twenty donors' levels were 0.13 eV from measured ones on average, but the eight deeper than 0.1 eV were 0.3 off and the worst 1.2."}, "notes": ["Charges from +1 to −1 were calculated, in a supercell of 48 atoms whose images lie 10.0 Å apart. There, at one mean-value k-point, away from Γ, VASP relaxed eleven defect structures with PBEsol, and then, with r²SCAN, the best at each charge that the defect held. A relaxation stops, often at its first step in the second functional, once it is predicted to gain under 4 meV more in the first or 8 meV in the second, and that gain is counted. One that runs out of steps may have up to 50 meV left. The size correction (after Kumagai and Oba) uses a static permittivity of 11.3 to 11.6 by axis.", "Only the nearest neighbours are listed, so longer bonds may be left out.", "A shallow level's depth isn't the hybrid's own, since the model takes its mass and permittivity from the study in r²SCAN."], "structure": {"cell": {"a": 5.367, "c": 10.745}, "sites": [["Be", "2a", 0, 0, 0], ["Be", "2c", 0, 0.5, 0.25], ["Ge", "2b", 0, 0, 0.5], ["Si", "2d", 0, 0.5, 0.75], ["As", "8g", 0.2274, 0.2441, 0.1273]], "relaxed_in": "r²SCAN", "starting_structure": "a calculated one from the Open Quantum Materials Database"}, "values": {"host_band_gap_eV": 1.26, "stable_charges": [1, 0], "transition_levels": [{"charges": "+1/0", "above_valence_band_eV": 1.22, "below_conduction_band_eV": 0.03, "kind": "shallow donor"}]}, "ground_state": {"method": "r²SCAN", "program": "our DFT code", "energy_above_hull_meV_per_atom": 0, "magnetic_order": "none"}, "notes_on_the_results": {"notes": ["VASP then ran HSE06 on three of the defect's structures and on the perfect cell, with the atoms held. Those are the states that were stable in r²SCAN or might become so, and the hybrid hasn't tested any other charge. The valence-band top is the perfect cell's highest level, moved by r²SCAN's step from its k-point to the true top, and the gap of 1.3 eV is HSE06's by our DFT code.", "As the Fermi level rises through the gap, the defect's charge goes from +1 to 0. (+1/0) is shallow: no deeper state of its electron was found, and a hydrogen-like model with a calculated band mass of 0.32 free-electron masses binds it by roughly 0.034 eV. No negative state was found to be stable in the gap (though the crossing (+1/−1) lies only 0.13 eV inside the conduction band).", "Counting from the valence-band top, the study from r²SCAN's energies, in the same gap, has (+1/0) shallow, about 0.034 eV from the conduction-band bottom by a hydrogen-like model.", "At a charge of +1, it has 4 As at 2.36 Å, where Si had 4 As at 2.37 Å.", "The remaining notes are on the crystal's structure and ground state.", "At its size, the gap in r²SCAN is typically 20 to 40% too narrow, by our tests, and can be under half the real one."]}, "run_times": {"this_property": ["Our DFT code, r²SCAN single point (8 atoms, 75 k-points): 5 s on 4 vCPUs (AMD EPYC).", "Our DFT code, HSE06 single point with band energies (8 atoms, 5×5×5 k-mesh, bands at 2 k-points): 59 s on 16 vCPUs (AMD EPYC).", "Our DFT code, r²SCAN single point with band energies (8 atoms, 128 k-points, bands at 4 k-points): 10 s on 4 vCPUs (AMD EPYC).", "Our DFT code, r²SCAN DFPT Γ-point phonons, permittivity and Born charges with their ground state (8 atoms, 128 k-points, 432-point k-mesh for the density and further k-points of its own for the field's response): 75 s on 16 vCPUs (AMD EPYC).", "pydefect, finite-size charge corrections, 14 runs: 2 to 3 s each on 4 vCPUs (AMD EPYC), summing to 29 s.", "Its runs, timed or not, include those on the perfect crystal, and the semilocal search for the defect's structures."]}}